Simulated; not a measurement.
{"formula": "CdSbAsO6", "space_group": "P-31c", "property": "Mössbauer parameters", "of": {"nucleus": "121Sb"}, "method": {"name": "r²SCAN", "program": "dft", "known_error": "In our tests its isomer shifts missed 16 measured ones by 0.5 mm/s on average, and its quadrupole couplings missed 83 measured ones of various elements, three of them Sb's, by 10% in the median."}, "notes": ["The parameters are for atoms at rest. Velocities are for the γ ray of 37.13 keV. The coupling is eQVzz, for the ground level's tabulated quadrupole moment Q of −543 mb (Stone, IAEA, INDC(NDS)-0833, 2021).", "The isomer shift is against InSb, from the density at the nucleus by a straight line that is fitted to the measured shifts of 16 sites. In our tests that line put InSb itself at +0.47 mm/s, and not at zero. How well it ranks similar crystals hasn't been tested.", "Spin–orbit coupling is left out, which can move the gradients at and beside Sb. In our tests it moved some heavy elements' by next to nothing, and Bi's in Bi₂Se₃ by over half.", "The remaining notes are on the crystal's structure and ground state.", "The gap in r²SCAN is typically 20 to 30% too narrow, by our tests."], "structure": {"cell": {"a": 5.063, "c": 9.687}, "sites": [["Cd", "2b", 0, 0, 0], ["Sb", "2c", "1/3", "2/3", 0.25], ["As", "2d", "2/3", "1/3", 0.25], ["O", "12i", 0.0211, 0.3813, 0.6418]], "relaxed_in": "r²SCAN", "starting_structure": "a calculated one from the Alexandria database"}, "values": {"sites": {"Sb": {"isomer_shift_mm_per_s": 7.92, "quadrupole_coupling_mm_per_s": -2.86, "Vzz_1e21_V_per_m2": 6.52, "asymmetry": 0, "Vzz_axis": "along c"}}}, "ground_state": {"method": "r²SCAN", "program": "dft", "energy_above_hull_meV_per_atom": 14, "magnetic_order": "none"}, "notes_on_the_results": {"notes": ["By Löwdin's projections, Sb's valence shell holds 1.00 s and 1.75 p electrons, of which the p orbital along the axis of Vzz holds 0.58 electrons, and the two across it 0.59 each on average. These counts move charge from anions to cations, so they compare only between sites with like neighbours, and to about 0.03 electron. In our tests an imbalance of under 0.2 electron followed the gradient poorly. In a few test crystals an s electron was worth about −19 mm/s of shift, and a p electron +1."]}, "run_times": {"this_property": ["r²SCAN single point with electric field gradients (18 atoms, 256 k-points): 26 s on 4 vCPUs (Intel Xeon).", "r²SCAN single point (18 atoms, 256 k-points): 42 s on 4 vCPUs (Intel Xeon).", "Together these used 4.5 vCPU-minutes."]}}